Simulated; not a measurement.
{"formula": "ZnNiFe4O8", "space_group": "R3m", "property": "magnetic ordering temperature, exchange couplings and magnons", "method": {"name": "r²SCAN linear response, with a classical Monte Carlo", "program": "The DFT code and UppASD 6.0.2"}, "notes": ["These values belong to the calculated collinear order, which may well not be the real one, and another order would have others.", "The spins are turned slightly, with all the electrons free to relax, and the energy is mapped on E = −Σ J e·e over pairs of unit vectors, so a positive J favours parallel spins.", "The response leaves out the U with which the crystal was relaxed.", "The model leaves out anisotropy, which can hold a collinear order against a small gain.", "The Curie–Weiss temperature is much rougher than an ordering temperature, and can have the wrong sign where couplings compete.", "A coupling's neighbours are the number of such pairs that an atom of its first site has, on average.", "An element's sites are numbered as they come in the structure.", "The remaining notes are on the crystal's structure and ground state.", "In our tests on oxides, the gap in r²SCAN with a U missed measured ones by 0.5 eV on average, and was about as often too wide as too narrow.", "r²SCAN+U can choose the wrong magnetic order, or give one to a crystal that really has none.", "With a U, an order of the d orbitals can distort a crystal far more than it really does."], "caution": "Some of these results are doubtful; see the notes after them.", "structure": {"cell": {"a": 5.955, "c": 14.742}, "sites": [["Zn", "3a", 0, 0, 0], ["Ni", "3a", 0, 0, 0.2526], ["Fe", "3a", 0, 0, 0.6242], ["Fe", "9b", 0.167, 0.833, 0.4586], ["O", "3a", 0, 0, 0.3871], ["O", "3a", 0, 0, 0.8654], ["O", "9b", 0.1532, 0.8468, 0.7109], ["O", "9b", 0.1782, 0.8218, 0.2043]], "relaxed_in": "r²SCAN+U (U = 2.4 eV on Ni and 2.5 eV on Fe)", "starting_structure": "a calculated one from the Materials Project"}, "values": {"curie_temperature_K": null, "mean_field_temperature_K": null, "curie_weiss_temperature_K": -287, "model_keeps_the_order": false, "magnon_bandwidth_meV": null, "mean_spins_with_what_they_induce_μB": {"Ni": 1.78, "Fe2": 4.95, "Fe1": 4.93}, "chief_couplings": [{"pair": "Fe2–Fe2", "distance_Å": 2.98, "neighbours": 4, "spins": "parallel", "J_meV": -4.9}, {"pair": "Fe2–Fe1", "distance_Å": 2.99, "neighbours": 1, "spins": "parallel", "J_meV": -6.9}, {"pair": "Fe2–Fe1", "distance_Å": 3.01, "neighbours": 1, "spins": "parallel", "J_meV": -5.4}, {"pair": "Ni–Fe1", "distance_Å": 3.48, "neighbours": 3, "spins": "opposed", "J_meV": -14.1}, {"pair": "Ni–Fe2", "distance_Å": 3.49, "neighbours": 3, "spins": "opposed", "J_meV": -5.8}, {"pair": "Ni–Fe2", "distance_Å": 3.52, "neighbours": 6, "spins": "opposed", "J_meV": -6.7}]}, "ground_state": {"method": "r²SCAN+U", "program": "dft", "energy_above_hull_meV_per_atom": 61, "magnetic_order": "ferrimagnetic"}, "notes_on_the_results": {"notes": ["In this calculation it is an insulator, with a gap of 0.24 eV. That is judged on a k-mesh, between whose points so narrow a gap may close. The moments on Zn (0.10 μB), O4 (0.32 μB), O1 (0.34 μB), O3 (0.39 μB) and O2 (0.39 μB) count as induced, and not as spins. Induced moments are by Hirshfeld's partitioning.", "All of one atom's couplings add up to: Ni +94.7, Fe2 −41.0, Fe1 −11.7 meV. In such a sum each counts as positive where it favours this order. The model fades them out between 7 and 14 Å, and each sum is of the faded ones, though the chief couplings are given whole. Couplings that aren't listed change these sums markedly. In the model, parallel spins lie 40 meV per spin above this order, with the structure held.", "Cooled in UppASD, the model ends in a spiral or canted state, 17 meV per spin below this order. In that state the Fe2–Fe2 pairs at 2.98 Å that are parallel in this order have a mean cosine of −0.31, and the Ni–Fe2 pairs at 3.52 Å that are opposed in this order have a mean cosine of −0.38.", "In a classical Monte Carlo (UppASD) the cooled state orders at 68 K, against 160 K in mean field. Since that state isn't the collinear order that was calculated, neither of its temperatures is given as a value. Couplings from small turns may not hold so far from the calculated order, so they suggest only that turning some spins would lower it. In a ferrimagnet the Curie–Weiss temperature describes only the susceptibility far above the transition, and says little about the transition itself.", "The response is on a k-mesh of 216 points, with a smearing of 0.05 eV.", "With the same couplings, quantum spins that all had one S would have mean-field and Curie–Weiss temperatures (S + 1)/S times as large as these classical ones. But the model's moments differ in size, and if the real spins do too, no such factor holds.", "For Cr, Mn, Fe and Ni, r²SCAN's couplings are usually too strong (judging by Alaei et al., arXiv:2504.15764). Classical spins order too low, which partly hides that in the temperature.", "The remaining notes are on the crystal's structure and ground state.", "The crystal's structure is within 0.1 Å of space group F-43m.", "The crystal's relaxation began in space group F-43m with 14 atoms in the primitive cell, and didn't keep that symmetry.", "Another structure of this formula, one from the Materials Project in space group R3m, lies 54 meV per atom below the crystal.", "In rougher runs, whose k-points may differ, another magnetic order lies only 1.6 meV per Ni or Fe atom above the one that is given, and has a gap in r²SCAN+U that is about 0.4 eV wider."]}, "run_times": {"this_property": ["r²SCAN single point (14 atoms, 100 k-points, spin-polarised, light settings): 41 s on 4 vCPUs (AMD EPYC).", "r²SCAN single point with exchange couplings (14 atoms, 6×6×6 k-mesh, spin-polarised): 8.1 min on 16 vCPUs (Intel Xeon).", "UppASD, classical Heisenberg Monte Carlo temperature scan with the model's ground state (5 spins and 983 couplings per cell, supercells of some thousands of spins): 8.6 min on 2 vCPUs (AMD EPYC).", "Together these used 2.5 vCPU-hours."]}}